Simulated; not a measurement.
{"material": "Sr₀.₅Pb₀.₅TiO₃/NaNbO₃ on SrTiO₃(001)", "family": "junctions of perovskite oxides", "design": {"substrate": "SrTiO3", "face": "001", "first": "Sr0.5Pb0.5TiO3", "second": "NaNbO3"}, "junction": "Sr₀.₅Pb₀.₅TiO₃/NaNbO₃ on SrTiO₃(001)", "structure": "perovskite", "substrate": "SrTiO₃", "face": "(001)", "method": {"program": "dft", "version": "0.2.0 for most permittivities and relaxations of superlattices", "settings": "PAW at 520 eV. Each layer is relaxed in r²SCAN as a strained bulk crystal. Its band edges are those of a dielectric-dependent hybrid, which is PBE0 with its share of exact exchange set once to the inverse of the layer's electronic permittivity in r²SCAN. r²SCAN adds the shifts from a finer k-mesh and from spin–orbit coupling. The potentials at the atoms of an r²SCAN superlattice line up the two layers, whose middles are held while the interfaces relax, and the barriers are the mean of its two interfaces'."}, "check_against_measurements": {"summary": "The barrier for holes was compared with five measured junctions (Schafranek et al., 2011; Treske et al., 2015; Baniecki et al., 2017; Kim et al., 2019; Hoffmann et al., 2026), which are too few for a verdict. Two of the five are photoemission values that their authors think 0.3 and 0.4 eV too small, and two more junctions were left out since laboratories disagree. Its mean error was 0.58 eV in a value, more than the measured values' mean size of 0.34 eV, and 0.43 eV in a change between two junctions, which beats predicting no change (0.73 eV) only through one of the five. Two barriers calculated as 1.1 eV were measured as 0.16 and 0.30 eV, and one calculated as −0.54 eV as 0.15 eV. HSE06, which hadn't been chosen beforehand, did better on the same five, with 0.37 eV in a value and 0.16 eV in a change. The barrier for electrons did worse than predicting no change, with a mean error of 1.2 eV on six junctions, whose values were derived from valence offsets and gaps, or from tunnelling fits that their authors call underestimates (Kim et al., 2017 and 2019; Cho et al., 2021). Alloys and the gaps are unchecked.", "properties": {"barrier for holes": {"bar": "missed, with too few cases, an error in a change of 0.43 eV, against a bar of 0.35 and 0.73 for predicting no change, and an error in a value of 0.58 eV, against a bar of 0.17", "least_change_taken_as_resolved": "0.75 eV"}}, "failed": {"barrier for electrons": "an error in a change of 0.83 eV, against a bar of 0.13 and 0.27 for predicting no change"}}, "warnings": "An alloy is one small ordered cell, the interfaces are undoped, and the atoms don't vibrate. Whether a layer could be grown, or would relax its strain, separate or take another structure, is untested. Each bulk layer keeps a centre of inversion, so a ferroelectric is calculated unpolarised. The superlattice's free planes can polarise. In five junctions with a titanate, barring their moves in the plane changed the r²SCAN line-up by up to 0.05 eV. Relaxed in the DFT code's r²SCAN, eleven alloys' lattice constants lay from 0.1% below to 0.8% above the interpolated ones, so an alloy's strains can be out by that much. Two B cations in equal amounts are in rock-salt order, whose gap may be far from a random alloy's. The layers share an AO plane at one interface and a BO₂ plane at the other, and the barriers are the mean of the two. Those planes leave no charge even where the cations' valences differ, so any electron gas is left out.", "definitions": "The barrier for electrons is the second layer's conduction edge less the first's, and that for holes is the first's valence edge less the second's. Of the four methods, the last is the result, and the only one that the check against measurements speaks of. The substrate only sets the lattice in the plane. Strain is positive under tension, against a lattice that in an alloy is interpolated linearly between calculated ones.", "barriers_from_the_first_layer_into_the_second_eV": {"r²SCAN": {"electrons": -0.23, "holes": 0.884}, "HSE06": {"electrons": -0.422, "holes": 1.18}, "dielectric-dependent hybrid": {"electrons": -0.276, "holes": 1.202}, "that hybrid with spin–orbit coupling": {"electrons": -0.267, "holes": 1.212}}, "calculated_alignment": "staggered (type II)", "layers": [{"material": "Sr₀.₅Pb₀.₅TiO₃", "is_an_ordered_model_of_an_alloy": true, "strains_along_the_cell_vectors_in_the_plane_percent": [-0.36, -0.36], "principal_strains_in_the_plane_percent": [-0.36, -0.36], "strain_along_the_growth_percent": 0.46, "mean_bonds_A": {"Ti–O": 1.961}, "mean_B_O_B_angles_degrees": {"in the plane": 172.2, "across the plane": 179.9}, "electronic_permittivity_r2scan": 6.53, "share_of_exact_exchange": 0.153, "orbitals_of_the_edges_r2scan": {"valence": {"O 2p": 0.734, "Pb 6s": 0.264}, "conduction": {"Ti 3d": 0.994}}, "gap_eV": {"r²SCAN": 1.791, "HSE06": 2.598, "dielectric-dependent hybrid": 2.571, "that hybrid with spin–orbit coupling": 2.535}, "structure_before_relaxing_A": {"symbols": ["O", "O", "O", "O", "O", "O", "O", "O", "O", "O", "O", "O", "Ti", "Ti", "Ti", "Ti", "Sr", "Pb", "Sr", "Pb"], "cell": [[5.524, 0.0, 0.0], [0.0, 5.524, 0.0], [0.0, 0.0, 7.857019]], "positions": [[1.2429, 1.5191, -0.196435], [4.0049, 1.2429, 0.196435], [1.5191, 4.2811, -0.196435], [4.2811, 4.0049, 0.196435], [0.276186, 0.0, 1.964255], [2.485814, 2.762, 1.964255], [1.5191, 1.2429, 4.124945], [4.2811, 1.5191, 3.732074], [1.2429, 4.0049, 4.124945], [4.0049, 4.2811, 3.732074], [-0.276186, 0.0, 5.892764], [3.038186, 2.762, 5.892764], [0.0, 0.0, 0.0], [2.762, 2.762, 0.0], [0.0, 0.0, 3.928509], [2.762, 2.762, 3.928509], [2.762, 0.0, 1.964255], [0.0, 2.762, 1.964255], [2.762, 0.0, 5.892764], [0.0, 2.762, 5.892764]]}, "structure_after_relaxing_A": {"symbols": ["O", "O", "O", "O", "O", "O", "O", "O", "O", "O", "O", "O", "Ti", "Ti", "Ti", "Ti", "Sr", "Pb", "Sr", "Pb"], "cell": [[5.524, 0.0, 0.0], [0.0, 5.524, 0.0], [0.0, -0.000432, 7.875706]], "positions": [[1.302076, 1.459472, 7.873967], [4.034613, 1.272602, 0.001596], [1.489387, 4.250966, 7.87411], [4.221924, 4.064096, 0.00174], [0.002323, -0.000108, 1.968927], [2.759431, 2.761892, 1.968927], [1.489387, 1.272387, 3.93945], [4.221924, 1.459688, 3.936113], [1.302076, 4.06388, 3.939593], [4.034613, 4.251182, 3.936257], [5.521677, -0.000324, 5.90678], [2.764569, 2.761676, 5.90678], [-0.0, 0.0, 0.0], [2.762, 2.762, -0.0], [-0.0, -0.000216, 3.937853], [2.762, 2.761784, 3.937853], [2.762085, -0.000108, 1.968927], [0.00027, 2.761892, 1.968927], [2.761915, -0.000324, 5.90678], [-0.00027, 2.761676, 5.90678]]}}, {"material": "NaNbO₃", "is_an_ordered_model_of_an_alloy": false, "strains_along_the_cell_vectors_in_the_plane_percent": [0.58, 0.58], "principal_strains_in_the_plane_percent": [0.58, 0.58], "strain_along_the_growth_percent": -0.08, "mean_bonds_A": {"Nb–O": 1.987}, "mean_B_O_B_angles_degrees": {"in the plane": 157.9, "across the plane": 157.0}, "electronic_permittivity_r2scan": 5.57, "share_of_exact_exchange": 0.179, "orbitals_of_the_edges_r2scan": {"valence": {"O 2p": 0.995}, "conduction": {"O 2p": 0.017, "Nb 4d": 0.983}}, "gap_eV": {"r²SCAN": 2.445, "HSE06": 3.356, "dielectric-dependent hybrid": 3.496, "that hybrid with spin–orbit coupling": 3.481}, "structure_before_relaxing_A": {"symbols": ["O", "O", "O", "O", "O", "O", "O", "O", "O", "O", "O", "O", "Nb", "Nb", "Nb", "Nb", "Na", "Na", "Na", "Na"], "cell": [[5.524, 0.0, 0.0], [0.0, 5.524, 0.0], [0.0, 0.0, 7.739973]], "positions": [[1.2429, 1.5191, -0.193496], [4.0049, 1.2429, 0.193496], [1.5191, 4.2811, -0.193496], [4.2811, 4.0049, 0.193496], [0.276205, 0.0, 1.934993], [2.485795, 2.762, 1.934993], [1.2429, 1.5191, 4.063482], [4.0049, 1.2429, 3.67649], [1.5191, 4.2811, 4.063482], [4.2811, 4.0049, 3.67649], [-0.276205, 0.0, 5.804979], [3.038205, 2.762, 5.804979], [0.0, 0.0, 0.0], [2.762, 2.762, 0.0], [0.0, 0.0, 3.869986], [2.762, 2.762, 3.869986], [2.762, 0.0, 1.934993], [0.0, 2.762, 1.934993], [2.762, 0.0, 5.804979], [0.0, 2.762, 5.804979]]}, "structure_after_relaxing_A": {"symbols": ["O", "O", "O", "O", "O", "O", "O", "O", "O", "O", "O", "O", "Nb", "Nb", "Nb", "Nb", "Na", "Na", "Na", "Na"], "cell": [[5.524, 0.0, 0.0], [0.0, 5.524, 0.0], [0.0, 0.0, 7.760897]], "positions": [[1.195829, 1.563881, 7.481684], [3.957829, 1.198119, 0.279214], [1.566171, 4.325881, 7.481684], [4.328171, 3.960119, 0.279214], [0.389009, 0.071284, 1.940224], [2.372991, 2.833284, 1.940224], [1.195829, 1.563881, 4.159662], [3.957829, 1.198119, 3.601235], [1.566171, 4.325881, 4.159662], [4.328171, 3.960119, 3.601235], [5.134991, -0.071284, 5.820673], [3.151009, 2.690716, 5.820673], [0.0, 0.0, 0.0], [2.762, 2.762, 0.0], [0.0, 0.0, 3.880449], [2.762, 2.762, 3.880449], [2.787286, -0.127807, 1.940224], [-0.025286, 2.634193, 1.940224], [2.736714, 0.127807, 5.820673], [0.025286, 2.889807, 5.820673]]}}], "superlattice": {"thicknesses_A": {"NaNbO₃": 21.3, "Sr₀.₅Pb₀.₅TiO₃": 25.6}, "atoms_held": [1, 3, 6, 8, 11, 14, 17, 20, 23, 26, 29, 31, 34, 36, 39, 42, 45, 48, 51, 53, 56, 59, 63, 66, 70, 73, 76, 79, 82, 85, 89, 92, 95, 98, 102, 105, 108, 111, 115, 118], "structure_before_relaxing_A": {"symbols": ["O", "O", "O", "O", "O", "O", "O", "O", "O", "O", "O", "O", "O", "O", "O", "O", "O", "O", "O", "O", "O", "O", "O", "O", "O", "O", "O", "O", "O", "O", "O", "O", "O", "Nb", "Nb", "Nb", "Nb", "Nb", "Nb", "Nb", "Nb", "Nb", "Nb", "Nb", "Na", "Na", "Na", "Na", "Na", "Na", "Na", "Na", "Na", "Na", "Na", "O", "O", "O", "O", "O", "O", "O", "O", "O", "O", "O", "O", "O", "O", "O", "O", "O", "O", "O", "O", "O", "O", "O", "O", "O", "O", "O", "O", "O", "O", "O", "O", "O", "O", "O", "O", "O", "O", "O", "Ti", "Ti", "Ti", "Ti", "Ti", "Ti", "Ti", "Ti", "Ti", "Ti", "Ti", "Ti", "Ti", "Sr", "Sr", "Sr", "Pb", "Pb", "Pb", "Sr", "Sr", "Sr", "Sr", "Pb", "Pb", "Pb"], "cell": [[5.524, 0.0, 0.0], [0.0, 5.524, 0.0], [0.0, -0.001404, 46.938511]], "positions": [[1.195829, 1.562477, 46.659298], [1.195829, 1.563881, 7.481684], [1.195829, 1.563881, 15.242581], [3.957829, 1.198119, 8.040111], [3.957829, 1.198119, 15.801008], [1.566171, 4.324477, 46.659298], [1.566171, 4.325881, 7.481684], [1.566171, 4.325881, 15.242581], [4.328171, 3.960119, 8.040111], [4.328171, 3.960119, 15.801008], [0.389009, 0.071284, 1.940224], [0.389009, 0.071284, 9.701121], [0.389009, 0.071284, 17.462018], [2.372991, 2.833284, 1.940224], [2.372991, 2.833284, 9.701121], [2.372991, 2.833284, 17.462018], [1.195829, 1.563881, 4.159662], [1.195829, 1.563881, 11.920559], [1.195829, 1.563881, 19.681456], [3.957829, 1.198119, 3.601235], [3.957829, 1.198119, 11.362132], [3.957829, 1.198119, 19.123029], [1.566171, 4.325881, 4.159662], [1.566171, 4.325881, 11.920559], [1.566171, 4.325881, 19.681456], [4.328171, 3.960119, 3.601235], [4.328171, 3.960119, 11.362132], [4.328171, 3.960119, 19.123029], [5.134991, 5.452716, 5.820673], [5.134991, 5.452716, 13.58157], [3.151009, 2.690716, 5.820673], [3.151009, 2.690716, 13.58157], [3.151009, 2.690716, 21.342467], [0.0, 0.0, -0.0], [0.0, 0.0, 7.760897], [0.0, 0.0, 15.521794], [2.762, 2.762, 7.760897], [2.762, 2.762, 15.521794], [0.0, 0.0, 3.880449], [0.0, 0.0, 11.641346], [0.0, 0.0, 19.402243], [2.762, 2.762, 3.880449], [2.762, 2.762, 11.641346], [2.762, 2.762, 19.402243], [2.787286, 5.396193, 1.940224], [2.787286, 5.396193, 9.701121], [2.787286, 5.396193, 17.462018], [5.498714, 2.634193, 1.940224], [5.498714, 2.634193, 9.701121], [5.498714, 2.634193, 17.462018], [2.736714, 0.127807, 5.820673], [2.736714, 0.127807, 13.58157], [0.025286, 2.889807, 5.820673], [0.025286, 2.889807, 13.58157], [0.025286, 2.889807, 21.342467], [1.302076, 1.459796, 23.309654], [1.302076, 1.459364, 31.18536], [1.302076, 1.458932, 39.061066], [4.034613, 1.272494, 23.312989], [4.034613, 1.272062, 31.188695], [4.034613, 1.27163, 39.064401], [4.034613, 1.272602, 0.001596], [1.489387, 4.25129, 23.309797], [1.489387, 4.250858, 31.185503], [1.489387, 4.250426, 39.061209], [4.221924, 4.063988, 23.313133], [4.221924, 4.063556, 31.188839], [4.221924, 4.063124, 39.064545], [4.221924, 4.064096, 0.00174], [0.002323, -0.000216, 25.28032], [0.002323, -0.000648, 33.156026], [0.002323, -0.00108, 41.031732], [2.759431, 2.761784, 25.28032], [2.759431, 2.761352, 33.156026], [2.759431, 2.76092, 41.031732], [1.489387, 1.272279, 27.250843], [1.489387, 1.271847, 35.126549], [1.489387, 1.271415, 43.002255], [4.221924, 1.45958, 27.247506], [4.221924, 1.459148, 35.123212], [4.221924, 1.458716, 42.998918], [1.302076, 4.063772, 27.250986], [1.302076, 4.06334, 35.126692], [1.302076, 4.062908, 43.002398], [4.034613, 4.251074, 27.24765], [4.034613, 4.250642, 35.123356], [4.034613, 4.25021, 42.999062], [5.521677, -0.0, 21.342467], [5.521677, -0.000432, 29.218173], [5.521677, -0.000864, 37.093879], [5.521677, -0.001296, 44.969585], [2.764569, 2.761568, 29.218173], [2.764569, 2.761136, 37.093879], [2.764569, 2.760704, 44.969585], [0.0, -0.000108, 23.311393], [0.0, -0.00054, 31.187099], [0.0, -0.000972, 39.062805], [2.762, 2.761892, 23.311393], [2.762, 2.76146, 31.187099], [2.762, 2.761028, 39.062805], [2.762, 2.762, -0.0], [0.0, -0.000324, 27.249246], [0.0, -0.000756, 35.124952], [0.0, -0.001188, 43.000658], [2.762, 2.761676, 27.249246], [2.762, 2.761244, 35.124952], [2.762, 2.760812, 43.000658], [2.762085, -0.000216, 25.28032], [2.762085, -0.000648, 33.156026], [2.762085, -0.00108, 41.031732], [0.00027, 2.761784, 25.28032], [0.00027, 2.761352, 33.156026], [0.00027, 2.76092, 41.031732], [2.761915, -0.0, 21.342467], [2.761915, -0.000432, 29.218173], [2.761915, -0.000864, 37.093879], [2.761915, -0.001296, 44.969585], [5.52373, 2.761568, 29.218173], [5.52373, 2.761136, 37.093879], [5.52373, 2.760704, 44.969585]]}, "structure_after_relaxing_A": {"symbols": ["O", "O", "O", "O", "O", "O", "O", "O", "O", "O", "O", "O", "O", "O", "O", "O", "O", "O", "O", "O", "O", "O", "O", "O", "O", "O", "O", "O", "O", "O", "O", "O", "O", "Nb", "Nb", "Nb", "Nb", "Nb", "Nb", "Nb", "Nb", "Nb", "Nb", "Nb", "Na", "Na", "Na", "Na", "Na", "Na", "Na", "Na", "Na", "Na", "Na", "O", "O", "O", "O", "O", "O", "O", "O", "O", "O", "O", "O", "O", "O", "O", "O", "O", "O", "O", "O", "O", "O", "O", "O", "O", "O", "O", "O", "O", "O", "O", "O", "O", "O", "O", "O", "O", "O", "O", "Ti", "Ti", "Ti", "Ti", "Ti", "Ti", "Ti", "Ti", "Ti", "Ti", "Ti", "Ti", "Ti", "Sr", "Sr", "Sr", "Pb", "Pb", "Pb", "Sr", "Sr", "Sr", "Sr", "Pb", "Pb", "Pb"], "cell": [[5.524, 0.0, 0.0], [0.0, 5.524, 0.0], [0.0, -0.001404, 46.938511]], "positions": [[1.543415, 1.296994, 46.742806], [1.195829, 1.563881, 7.481684], [1.138673, 1.604218, 15.229516], [3.957829, 1.198119, 8.040111], [3.878595, 1.130124, 15.765372], [1.263115, 4.062886, 46.762459], [1.566171, 4.325881, 7.481684], [1.573154, 4.353226, 15.28169], [4.328171, 3.960119, 8.040111], [4.348546, 3.911675, 15.804407], [0.321425, 0.041974, 1.960192], [0.389009, 0.071284, 9.701121], [0.307435, 0.161099, 17.454575], [2.457243, 2.770284, 1.942687], [2.372991, 2.833284, 9.701121], [2.404253, 2.794667, 17.462405], [1.13751, 1.588746, 4.153432], [1.195829, 1.563881, 11.920559], [1.135856, 1.645881, 19.685035], [3.892001, 1.117411, 3.649328], [3.957829, 1.198119, 11.362132], [3.884365, 1.142747, 19.275751], [1.616267, 4.353638, 4.138492], [1.566171, 4.325881, 11.920559], [1.671366, 4.438458, 19.508071], [4.396794, 3.885028, 3.63127], [4.328171, 3.960119, 11.362132], [4.386038, 3.926763, 19.144087], [5.132926, 5.414529, 5.828827], [5.134991, 5.452716, 13.58157], [3.136183, 2.667841, 5.822957], [3.151009, 2.690716, 13.58157], [2.992431, 2.841809, 21.348375], [-0.017253, -0.055957, 0.061258], [0.0, 0.0, 7.760897], [0.120051, 0.026269, 15.493584], [2.762, 2.762, 7.760897], [2.893635, 2.727318, 15.545508], [-0.043435, 0.146925, 3.920704], [0.0, 0.0, 11.641346], [0.004528, -0.123385, 19.399321], [2.802283, 2.911511, 3.869903], [2.762, 2.762, 11.641346], [2.700347, 2.660129, 19.418202], [2.710249, 5.558282, 1.891725], [2.787286, 5.396193, 9.701121], [2.813793, 5.330987, 17.463779], [5.573644, 2.757765, 1.893251], [5.498714, 2.634193, 9.701121], [5.554124, 2.601323, 17.46231], [2.720756, 0.201107, 5.82139], [2.736714, 0.127807, 13.58157], [0.036575, 2.958592, 5.826023], [0.025286, 2.889807, 13.58157], [-0.093779, 2.716627, 21.589722], [1.426588, 1.381388, 23.186414], [1.302076, 1.459364, 31.18536], [1.263347, 1.507322, 39.022109], [4.166219, 1.371221, 23.366098], [4.034613, 1.272062, 31.188695], [4.014284, 1.302343, 39.088336], [4.299169, 1.606093, 0.140486], [1.440166, 4.177489, 23.276799], [1.489387, 4.250858, 31.185503], [1.47698, 4.2913, 39.031605], [4.153132, 4.176964, 23.452071], [4.221924, 4.063556, 31.188839], [4.193203, 4.111037, 39.092832], [3.969333, 4.363773, 0.140393], [0.108725, 0.068142, 25.287731], [0.002323, -0.000648, 33.156026], [0.076345, 0.083367, 41.029207], [2.767138, 2.716927, 25.282502], [2.759431, 2.761352, 33.156026], [2.642279, 2.777731, 41.020394], [1.509785, 1.296552, 27.314347], [1.489387, 1.271847, 35.126549], [1.368721, 1.42074, 43.079897], [4.24436, 1.451074, 27.233121], [4.221924, 1.459148, 35.123212], [4.107683, 1.393361, 42.910516], [1.383744, 4.115286, 27.275849], [1.302076, 4.06334, 35.126692], [1.396731, 4.217094, 43.068459], [4.104722, 4.23347, 27.193765], [4.034613, 4.250642, 35.123356], [4.111281, 4.202088, 42.907878], [5.366752, -0.10115, 21.338895], [5.503446, 0.002426, 29.221306], [5.521677, -0.000864, 37.093879], [5.354774, 0.091161, 44.963729], [2.845161, 2.775981, 29.220407], [2.764569, 2.761136, 37.093879], [2.920642, 2.806162, 44.957679], [-0.0802, -0.02299, 23.348937], [0.0, -0.00054, 31.187099], [0.034629, -0.066028, 39.045235], [2.660504, 2.752628, 23.321533], [2.762, 2.76146, 31.187099], [2.78511, 2.709757, 39.076792], [2.751878, 2.691759, 0.064923], [-0.056557, -0.01947, 27.254005], [0.0, -0.000756, 35.124952], [-0.002785, -0.094107, 42.966612], [2.661963, 2.737224, 27.255871], [2.762, 2.761244, 35.124952], [2.787657, 2.696276, 43.030552], [2.70055, -0.01955, 25.296658], [2.762085, -0.000648, 33.156026], [2.785854, -0.059296, 41.026543], [-0.177246, 2.711165, 25.26038], [0.00027, 2.761352, 33.156026], [0.070943, 2.620145, 41.016812], [2.754857, -0.009582, 21.499048], [2.73452, -0.018149, 29.225388], [2.761915, -0.000864, 37.093879], [2.749264, -0.074062, 44.928926], [5.429665, 2.734831, 29.222463], [5.52373, 2.761136, 37.093879], [5.522846, 2.62556, 44.934109]]}}, "run_times": ["r²SCAN relaxation of a strained layer in the DFT code, 4 runs (20 atoms): 47 to 98 s each on 16 vCPUs (AMD EPYC, Intel Xeon).", "r²SCAN bands and permittivity of a strained layer in the DFT code, 2 runs (20 atoms): 47 to 72 s each on 16 vCPUs (AMD EPYC).", "r²SCAN, HSE06, dielectric-dependent hybrid and spin–orbit levels of a strained layer in the DFT code, 2 runs (20 atoms): 86 to 105 s each on 16 vCPUs (AMD EPYC).", "r²SCAN relaxation of the superlattice (120 atoms): 298 s on 16 vCPUs (AMD EPYC)."]}